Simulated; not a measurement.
{"formula": "NiF2", "space_group": "P4_2/mnm", "property": "the elastic constants, and the bulk, shear and Young's moduli", "method": {"name": "small strains, starting from the crystal as relaxed in BLYP", "program": "our DFT code", "run_in": "BLYP", "as_run": ["Our DFT code strained the relaxed crystal, in BLYP."], "in_general": "The cell is strained slightly along each independent direction, its atoms are relaxed, and the elastic constants are read from the stresses, in the ground state's own method and magnetic order. The moduli are Hill's means for a dense polycrystal at 0 K. They say how a perfect crystal gives at first, and nothing of when it yields or breaks. Our DFT code, VASP or ABINIT gives the forces and stresses, and our own scripts fit the constants to them. Outside our DFT code they also relax the atoms, and they correct VASP's stress for its cutoff."}, "notes": ["Our DFT code strained the relaxed crystal, in BLYP."], "structure": {"cell": {"a": 4.764, "c": 3.126}, "sites": [["Ni", "2a", 0, 0, 0], ["F", "4f", 0.3034, 0.3034, 0]], "relaxed_in": "BLYP", "starting_structure": "a measured one from the Crystallography Open Database"}, "values": {"bulk_modulus_in_GPa": 102, "shear_modulus_in_GPa": 41, "Young's_modulus_in_GPa": 107}, "notes_on_the_results": {"notes": ["Elastic constants in GPa (atoms relaxed under strains of about 1%, x along a and y in the plane of a and b): C₁₁ = 126, C₁₂ = 88.8, C₁₃ = 75.9, C₃₃ = 190, C₄₄ = 38.9, C₆₆ = 81.0.", "A polycrystal, by Hill's mean: bulk modulus 102 GPa, shear modulus 40.6 GPa, Young's modulus 107 GPa, Poisson's ratio 0.32."]}, "run_times": {"this_calculation": ["Our DFT code, BLYP relaxation in a fixed cell for the elastic constants, 2 runs (6 atoms, 250 k-points, spin-polarised): 9 s (3 steps) and 15 s (4 steps) on 16 vCPUs (AMD EPYC).", "Our DFT code, BLYP relaxation in a fixed cell for the elastic constants, 3 runs (6 atoms, 250 k-points, spin-polarised): from 5 s (1 step) to 25 s (3 steps) on 4 vCPUs (AMD EPYC), summing to 41 s.", "Together these used 9.1 vCPU-minutes."]}}